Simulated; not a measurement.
{"formula": "Zr6P2O", "space_group": "C2/m", "property": "Bader charges", "method": {"name": "r²SCAN, with Bader's analysis of the density", "program": "our DFT code", "known_error": "In our tests on over 100 crystals, our DFT code's and VASP's mean charges of an element differed by 0.01 e in the median, and by about 0.3 e at most, in perchlorates, where our DFT code's match a calculation with all the electrons."}, "notes": ["Sites are numbered by element in the order of the structure's list, and are given only where an element's atoms differ by 0.05 e or more.", "A Bader charge is not an oxidation state: in a salt it's usually smaller, and in an alloy it also counts how the atoms share the space.", "Our own script averages the atoms' charges, and gives any maximum of the density on a bond between two like atoms of a non-metal or metalloid to those atoms.", "Electrons between the atoms, as in an electride, count as an atom's unless the density has a maximum there."], "structure": {"cell": {"a": 10.82, "b": 3.531, "c": 8.378, "beta": 91.97}, "sites": [["Zr", "4i", 0.0625, 0, 0.7457], ["Zr", "4i", 0.3594, 0, 0.5587], ["Zr", "4i", 0.3622, 0, 0.9509], ["P", "4i", 0.2474, 0, 0.2506], ["O", "2a", 0, 0, 0]], "relaxed_in": "r²SCAN", "starting_structure": "a calculated one from the Materials Project"}, "values": {"mean_charges_e": {"Zr": 0.92, "P": -2.01, "O": -1.48}, "charges_of_unlike_sites_e": {"Zr1": 0.99, "Zr2": 0.69, "Zr3": 1.07}, "mean_basin_volumes_Å3": {"Zr": 17.5, "P": 22.1, "O": 10.8}}, "ground_state": {"method": "r²SCAN", "program": "our DFT code", "energy_above_hull_meV_per_atom": 24, "magnetic_order": "none"}, "run_times": {"this_property": ["Our DFT code, r²SCAN single point with Bader charges (9 atoms, 576 k-points): 13 s on 16 vCPUs (AMD EPYC)."]}}